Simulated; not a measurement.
{"formula": "Sn3P2Se6", "space_group": "P-3", "property": "relaxed structure and formation energy", "method": {"name": "r²SCAN+rVV10", "program": "dft"}, "notes": ["A learned potential took the relaxation's first steps, and DFT finished it. No distortion of lower symmetry was looked for, except any that an order of spins or orbitals brings, so the crystal may be unstable against one.", "The values with spin–orbit coupling rest on a further run, with no atom moved. All the others leave it out.", "The hull is built from a list of measured and predicted phases of these elements, in the same method. Most of those were relaxed by a learned potential and then loosely by DFT, which in a few left the potential's cell as it was.", "A label such as Sn1 counts that element's sites, in the structure's order.", "Our list of phases has no other structure of this formula, so none was compared."], "caution": "Some of these results are doubtful; see the notes after them.", "values": {"formation_energy_eV_per_atom": -0.212, "energy_above_hull_meV_per_atom": 151, "cohesive_energy_eV_per_atom": 3.28, "band_gap_eV": 0.0, "states_at_fermi_level_per_eV_per_atom": 0.011, "unenhanced_sommerfeld_coefficient_mJ_per_K2_per_mol_of_atoms": 0.03, "density_g_per_cm3": 5.0, "volume_Å3_per_atom": 26.93, "magnetic_order": "none", "formation_energy_with_spin_orbit_eV_per_atom": -0.205, "band_gap_with_spin_orbit_eV": 0.0, "states_at_fermi_level_with_spin_orbit_per_eV_per_atom": 0.013, "dimensions_of_bonding": 3, "is_polar": false, "nearest_neighbours_Å": {"P–Se": 2.28, "Sn–Se": 2.96, "Sn–P": 2.97}, "neighbours": {"Sn1": "6 Se at 2.96 Å [SnSe₆ octahedron]", "Sn2": "1 P at 2.97 Å and 6 Se (3 at 3.01 and 3 at 3.20 Å) [1 more P at 3.56 Å]", "P": "3 Se at 2.28 Å and 1 Sn at 2.97 Å", "Se": "1 P at 2.28 Å and 3 Sn (1 at 2.96, 1 at 3.01 and 1 at 3.20 Å)"}, "lowest_mixture_of_other_formulas": [{"formula": "SnSe2", "space_group": "P-3m1", "share_of_atoms": 0.818, "formation_energy_eV_per_atom": -0.443, "structure_is_from": "the Materials Project"}, {"formula": "P", "share_of_atoms": 0.182}], "energy_above_that_mixture_meV_per_atom": 151}, "structure": {"cell": {"a": 7.235, "c": 6.535}, "sites": [["Sn", "1a", 0, 0, 0], ["Sn", "2d", "1/3", "2/3", 0.3459], ["P", "2d", "1/3", "2/3", 0.8909], ["Se", "6g", 0.0909, 0.3627, 0.7272]], "relaxed_in": "r²SCAN+rVV10", "before_relaxation": {"source": "a calculated one from the Alexandria database", "space_group": "P-3", "cell": {"a": 7.336, "c": 6.629}, "sites": [["Sn", "1a", 0, 0, 0], ["Sn", "2d", "1/3", "2/3", 0.3617], ["P", "2d", "1/3", "2/3", 0.895], ["Se", "6g", 0.0908, 0.3656, 0.7288]]}}, "notes_on_the_results": {"notes": ["The states at the Fermi level are averaged over about 0.1 eV. The mesh of k-points doesn't resolve so few, so they and the Sommerfeld coefficient are only rough.", "Through its 6 Se, Sn1 shares corners with 12 Sn (Sn–Se–Sn 105 to 152°) and 6 P. Through its 6 Se, Sn2 shares a face with 1 P, edges with 3 Sn, and corners with 6 Sn (Sn–Se–Sn 105 to 152°) and 3 P. Through its 3 Se, P shares a face with 1 Sn, and corners with 6 Sn.", "The formation energy is relative to grey Sn, black P (measured enthalpies usually start from red P or else from white P, which lies higher) and trigonal Se.", "No moments survive from a start with parallel spins.", "Any gap is under 0.05 eV, as the valence and conduction bands touch or nearly do. They are at most 0.04 eV apart.", "With spin–orbit coupling any gap is at most 0.02 eV.", "Its bands, in r²SCAN+rVV10, touch or overlap only slightly, and that functional can close a real gap."], "on_the_method": {"known_error": "On compounds with a large volume per atom in our tests, it missed measured formation enthalpies by 0.06 eV per atom and volumes by 1.7% on average. Its competing phases and elements may have used any of our builds. Put on one zero, their energies agreed within 0.13 meV per atom in nine of ten, but about one magnetic run in fifty ended in another state."}}, "run_times": {"relaxation_and_ground_state": ["The learned potential PET-MAD, first guess at the structure, which DFT may not use (11 atoms): 15 s on 4 vCPUs (Intel Xeon).", "r²SCAN+rVV10 single point, 2 runs (11 atoms): 15 s (150 k-points, light settings) and 16 s (4×4×4 k-mesh, spin-polarised) on 4 vCPUs (AMD EPYC).", "r²SCAN+rVV10 single point (11 atoms, 150 k-points, spin-polarised, light settings): 8 s on 16 vCPUs (AMD EPYC).", "r²SCAN+rVV10 relaxation, 3 runs (11 atoms): from 11 s (392 k-points, 2 steps) to 14 s (80 k-points, 8 steps) on 16 vCPUs (AMD EPYC), summing to 37 s.", "r²SCAN+rVV10 single point with band energies, 2 runs (11 atoms, 150 k-points): 6 s (bands at 25 k-points) and 15 s (bands at 169 k-points) on 16 vCPUs (AMD EPYC).", "r²SCAN+rVV10 single point with density of states (11 atoms, 80 k-points, 640-point k-mesh for the density of states): 12 s on 16 vCPUs (AMD EPYC).", "r²SCAN+rVV10+SOC single point with density of states (11 atoms, 80 k-points, 640-point k-mesh for the density of states): 2.6 min on 16 vCPUs (Intel Xeon).", "r²SCAN+rVV10+SOC single point with band energies (11 atoms, 80 k-points, bands at 11 k-points): 13 s on 16 vCPUs (AMD EPYC).", "Together these used 69 vCPU-minutes."]}}